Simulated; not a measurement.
{"formula": "Sc2WMn3", "space_group": "C2/m", "property": "orbital make-up of the electronic states", "method": {"name": "r²SCAN, with Löwdin's projections of the states", "program": "our DFT code", "known_error": "In our tests on 61 crystals, our DFT code and VASP agreed within 0.05 eV on a centre and 1 point on a share nine times in ten, but another choice of orbitals often changes a share by 10 to 60% of itself, and typically moves a centre by 0.1 eV, or by 0.3 for an early metal's d and 0.7 for a metal's p."}, "notes": ["Our DFT code projects the states on free atoms' orbitals, made orthogonal by Löwdin's method, and our own script averages over energy, so counts and shares are approximate.", "A shell's centre is the mean energy of the middle 80% of its filled states, over all its element's atoms, and its marks are the means around their 10% and 90% points. Its count includes its share of the bonds, so a formally empty shell has one too.", "Energies are from the Fermi level, and states are counted down to −12 eV, or −17 for Sc 3d and W 5d. A shell may have gaps between its marks, so its centre is a mean and needn't be a level. Weight in a distant band can pull a mark far out, and the centre too.", "Densities of states are of both spins, and are converged to about 5%, except beside narrow peaks and in dips. Those at the Fermi level are averaged over about 0.1 eV, so beside a steep edge they take in its tail.", "The rest of the states lies in shells that aren't named, such as most elements' outer s, or in no orbital, as between the atoms. Most metals' empty p shells aren't projected on, so their neighbours' counts and shares take in part of that weight.", "The d shell of Sc is wide enough to take in part of the neighbours' states, so its weight in the filled states and at the Fermi level can be too high.", "These states are calculated without spin–orbit coupling, which would split W 5d.", "The remaining notes are on the crystal's structure and ground state.", "r²SCAN can give a metal moments that are too large, or that the real one lacks, and can choose the wrong order.", "r²SCAN's large moments on Mn made several metals' volumes over 5% too large in our tests."], "caution": "The crystal's structure or ground state is in some doubt; see the notes after the results.", "values": {"filled_shells": {"Sc 3d": {"electrons_per_atom": 1.9, "centre_eV": -1.53, "lower_mark_eV": -3.8, "upper_mark_eV": -0.2}, "W 5d": {"electrons_per_atom": 5.4, "centre_eV": -2.06, "lower_mark_eV": -3.9, "upper_mark_eV": -0.6}, "Mn 3d": {"electrons_per_atom": 5.7, "centre_eV": -2.7, "lower_mark_eV": -3.9, "upper_mark_eV": -0.7}}, "states_at_the_fermi_level_per_eV_per_atom": 0.91, "mean_states_per_eV_per_atom_in_ranges_from_the_fermi_level": {"−1.5 to 0 eV": 0.95, "−0.3 to 0 eV": 0.95, "0 to 0.3 eV": 0.93, "0 to 1.5 eV": 1.08}, "shares_at_the_fermi_level_percent": {"Mn 3d": 39, "Sc 3d": 32, "W 5d": 12, "the rest": 16}, "states_at_the_fermi_level_per_eV_per_atom_of_its_element": {"Sc 3d": 0.87, "W 5d": 0.67, "Mn 3d": 0.71}}, "structure": {"cell": {"a": 9.075, "b": 5.211, "c": 5.137, "beta": 124.13}, "sites": [["Sc", "4i", 0.3746, 0, 0.6264], ["W", "2a", 0, 0, 0], ["Mn", "2c", 0, 0, 0.5], ["Mn", "4e", 0.25, 0.25, 0]], "relaxed_in": "r²SCAN", "starting_structure": "a calculated one from the Alexandria database"}, "ground_state": {"method": "r²SCAN", "program": "our DFT code", "energy_above_hull_meV_per_atom": 110, "magnetic_order": "antiferromagnetic"}, "notes_on_the_results": {"notes": ["Within 1.5 eV of the Fermi level the density of states, per eV and atom and averaged over about 0.1 eV, is highest (1.33) at +1.15 eV. Within 1.5 eV of the Fermi level it is lowest (0.65) at −1.20 eV.", "The remaining notes are on the crystal's structure and ground state.", "A non-collinear magnetic order, of which none was calculated, is likely to be lower.", "In its magnetic order, a distortion shifts atoms by up to 0.06 Å, which is averaged out in the structure that is given."]}, "run_times": {"this_property": ["Our DFT code, r²SCAN single point with density of states (12 atoms, 245 k-points, 1,521-point k-mesh for the density of states, spin-polarised): 2.2 min on 16 vCPUs (AMD EPYC)."]}}